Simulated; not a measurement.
{"formula": "RbBa2PuO6", "space_group": "P2_1/c", "property": "effective masses", "method": {"name": "r²SCAN without spin–orbit coupling or phonons, as the bare bands' conductivity masses, averaged over each edge's carriers at 300 K", "program": "The DFT code and BoltzTraP2 26.3.1"}, "notes": ["A carrier's mass is the harmonic mean over directions.", "The distance to the next band is the least at one k-point, among the states within 0.1 eV of the edge.", "A density-of-states mass is that of one band with both spins which would hold as many carriers.", "The moments are held in their order, which a real crystal may have lost at 300 K. Another order, even of nearly the same energy, can halve or double a heavy mass.", "Values are capped at 50 mₑ. A heavier mass is only rough, and the interpolation's noise can make it far too light.", "In reality an actinide's 5f bands are much changed by spin–orbit coupling and by correlation, which are left out, so the figures for any edge that is made of them are only a rough guide.", "Coordinates of k are in the reciprocal axes of the conventional cell.", "The remaining notes are on the crystal's structure and ground state.", "A partly filled 5f shell has several states in r²SCAN, and a calculation can end in one that is up to 0.1 eV per atom above the lowest, with another gap and another ranking of the magnetic orders.", "r²SCAN puts the filled 5f levels of plutonium too high and the empty ones too low, so the real gap may be much wider than r²SCAN's, as it was by 1.5 to 2 eV in our tests of three dioxides.", "With spin–orbit coupling a gap in r²SCAN is usually too narrow, so it needn't be nearer the real one than the gap without.", "r²SCAN can choose the wrong magnetic order, or give one to a crystal that really has none."], "caution": "Some of these results are doubtful; see the notes after them.", "values": {"electron_mass_mₑ": 33, "electron_masses_by_direction_mₑ": {"at 8° from a": 25, "along b": 32, "at 8° from the normal to the ab plane": "over 50"}, "electron_density_of_states_mass_mₑ": 16, "effective_density_of_conduction_states_at_300_K_per_cm3": 1.6e+21, "conduction_bottom_at": "zone-boundary point k = (0, 0.5, 0.5)", "distance_to_the_next_conduction_band_of_its_spin_eV": 0.0, "distance_to_the_conduction_bottom_of_the_other_spin_eV": 0.15, "hole_mass_mₑ": 4.6, "hole_masses_by_direction_mₑ": {"along b": 4.2, "at 4° from a": 4.6, "at 4° from the normal to the ab plane": 5.3}, "hole_density_of_states_mass_mₑ": 3.3, "effective_density_of_valence_states_at_300_K_per_cm3": 1.5e+20, "valence_top_at": "Γ", "distance_to_the_next_valence_band_of_its_spin_eV": 0.0, "distance_to_the_valence_top_of_the_other_spin_eV": 0.12}, "structure": {"cell": {"a": 6.255, "b": 6.626, "c": 10.819, "beta": 124.26}, "sites": [["Rb", "2a", 0, 0, 0], ["Ba", "4e", 0.2255, 0.0466, 0.7404], ["Pu", "2d", 0.5, 0, 0.5], ["O", "4e", 0.2016, 0.1609, 0.4637], ["O", "4e", 0.2582, 0.74, 0.91], ["O", "4e", 0.416, 0.0788, 0.2982]], "relaxed_in": "r²SCAN", "starting_structure": "a calculated one from the Alexandria database"}, "ground_state": {"method": "r²SCAN", "program": "dft", "energy_above_hull_meV_per_atom": 0, "magnetic_order": "ferromagnetic", "kind_of_order_is_decided_in_this_method": false}, "notes_on_the_results": {"notes": ["Electrons, whose edge lies at the zone-boundary point k = (0, 0.5, 0.5): 24.7 mₑ at 8° from a, 31.7 along b and 52 at 8° from the normal to the ab plane, with a harmonic mean of 32.9. Their density-of-states mass, that of one band with both spins which would hold as many carriers as all their valleys do, is 16.0 mₑ. Two bands of one spin meet at the edge, to within 5 meV. The other spin's edge lies about 0.15 eV higher.", "HSE06 puts the conduction bottom at zone-boundary point k = (0.5, 0, 0), so the electrons' masses may differ from these.", "The remaining notes are on the crystal's structure and ground state.", "The ground state's moments on plutonium are the spins alone, without the orbital moments that spin–orbit coupling brings. The real moments on plutonium, and their order, may be quite different, or they may vanish.", "The magnetic order is undecided, since the lowest states are too close to rank with confidence.", "The gap depends on the order: in r²SCAN and on the same k-points, another state, with opposed spins and no net moment, has a gap that is 0.06 eV wider."], "on_the_method": {"known_error": "We have no test on magnets or on bands as narrow as its electrons' and holes', whose masses depend strongly on the functional, and whose real carriers often hop as small polarons."}}, "run_times": {"this_property": ["r²SCAN single point with band energies, 6 runs (20 atoms, 96 k-points, spin-polarised): from 53 s (bands at 1 k-point) to 4.3 min (bands at 320 k-points) on 16 vCPUs (Intel Xeon), summing to 15 min.", "BoltzTraP2, band interpolation and Boltzmann transport (20 atoms, 32 bands, 484 irreducible k-points): 8 s on 4 vCPUs (AMD EPYC).", "Together these used 4.0 vCPU-hours."]}}